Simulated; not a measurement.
{"formula": "Sr2Cu(PO4)2", "space_group": "C2/m", "property": "relaxed structure and formation energy", "method": {"name": "r²SCAN", "program": "dft", "known_error": "On oxides and halides in our tests, it missed measured formation enthalpies by 0.07 eV per atom and volumes by 1% on average. Its competing phases and elements may have used any of our builds. Put on one zero, their energies agreed within 0.13 meV per atom in nine of ten, but about one magnetic run in fifty ended in another state."}, "notes": ["A learned potential took the relaxation's first steps, and DFT finished it. No distortion of lower symmetry was looked for, except any that an order of spins or orbitals brings, so the crystal may be unstable against one.", "The hull is built from a list of measured and predicted phases of these elements, in the same method. Most of those were relaxed by a learned potential and then loosely by DFT, which in a few left the potential's cell as it was.", "In our tests the cohesive energies of 22 transition metals missed by 0.4 eV per atom on average, and a compound carries its elements' errors in proportion.", "A label such as O1 counts that element's sites, in the structure's order.", "The formation energy is relative to fcc Sr (ferromagnetic in r²SCAN, unlike the real metal; the moments lower that metal by about 8 meV per Sr atom), fcc Cu, black P (measured enthalpies usually start from red P or else from white P, which lies higher) and O₂ molecules.", "Our list of phases has no other structure of this formula, so none was compared.", "Its gap is called direct or indirect in the zone of the magnetic cell, which is twice as large as the crystal's primitive cell and folds its bands.", "r²SCAN can choose the wrong magnetic order, or give one to a crystal that really has none."], "caution": "Some of these results are doubtful; see the notes after them.", "values": {"formation_energy_eV_per_atom": -2.686, "energy_above_hull_meV_per_atom": 0, "cohesive_energy_eV_per_atom": 5.53, "band_gap_eV": 1.88, "gap_is_direct": false, "least_direct_gap_eV": 1.95, "density_g_per_cm3": 3.85, "volume_Å3_per_atom": 14.21, "magnetic_order": "antiferromagnetic", "kind_of_order_is_decided_in_this_method": true, "net_moment_μB_per_formula_unit": 0.0, "dimensions_of_bonding": 3, "is_polar": false, "nearest_neighbours_Å": {"P–O": 1.51, "Cu–O": 1.94, "Sr–O": 2.47}, "neighbours": {"Sr": "9 O at 2.47 to 2.89 Å", "Cu": "4 O at 1.94 Å [CuO₄ square, angles 84 to 96°]", "P": "4 O (1 at 1.51, 1 at 1.53 and 2 at 1.56 Å)", "O1": "1 P at 1.53 Å and 3 Sr (2 at 2.71 and 1 at 2.89 Å)", "O2": "1 P at 1.51 Å and 2 Sr at 2.47 and 2.53 Å", "O3": "1 P at 1.56 Å, 1 Cu at 1.94 Å (P–O–Cu 126°) and 2 Sr at 2.68 and 2.74 Å"}, "shortest_distances_of_other_pairs_Å": {"Sr–Cu": 3.72}, "lowest_mixture_of_other_formulas": [{"formula": "Sr2P2O7", "space_group": "Pnma", "share_of_atoms": 0.846, "formation_energy_eV_per_atom": -3.023, "structure_is_from": "the Materials Project"}, {"formula": "CuO", "space_group": "C2/c", "share_of_atoms": 0.154, "formation_energy_eV_per_atom": -0.771, "structure_is_from": "the Materials Project"}], "energy_above_that_mixture_meV_per_atom": -9}, "structure": {"cell": {"a": 11.535, "b": 5.081, "c": 6.577, "beta": 106.52}, "sites": [["Sr", "4i", 0.3287, 0, 0.2836], ["Cu", "2a", 0, 0, 0], ["P", "4i", 0.3576, 0, 0.7914], ["O", "4i", 0.2288, 0, 0.6403], ["O", "4i", 0.451, 0, 0.6696], ["O", "8j", 0.1301, 0.2547, 0.061]], "relaxed_in": "r²SCAN", "before_relaxation": {"source": "a calculated one from the Materials Project", "space_group": "C2/m", "cell": {"a": 11.651, "b": 5.133, "c": 6.679, "beta": 106.38}, "sites": [["Sr", "4i", 0.3294, 0, 0.2833], ["Cu", "2a", 0, 0, 0], ["P", "4i", 0.3575, 0, 0.7899], ["O", "4i", 0.2287, 0, 0.6415], ["O", "4i", 0.4503, 0, 0.6677], ["O", "8j", 0.1307, 0.2549, 0.0635]]}}, "measured": ["The measured Néel temperature is 0.085 K (quoted by Salunke et al., arXiv:0709.2228, 2007)."], "notes_on_the_results": {"notes": ["Through its 9 O, Sr shares edges with 5 Sr, 1 Cu and 4 P, and corners with 2 Sr, 2 Cu and 1 P. Through its 4 O, Cu shares edges with 2 Sr, and corners with 4 Sr and 4 P. Through its 4 O, P shares edges with 4 Sr, and corners with 1 Sr and 2 Cu.", "The relaxed crystal is itself among the listed phases, one from the Materials Project, and the Materials Project or the COD lists a sample in its space group.", "Without a U, the gap in r²SCAN of a compound with moments on an open d shell can be several times too narrow."]}, "run_times": {"relaxation_and_ground_state": ["r²SCAN single point, 7 runs: from 6 s (13 atoms, 50 k-points, light settings) to 11 s (13 atoms, 50 k-points, spin-polarised) on 4 vCPUs (AMD EPYC), summing to 63 s.", "r²SCAN single point, 7 runs (spin-polarised): from 6 s (26 atoms, 32 k-points, light settings) to 19 s (26 atoms, 120 k-points) on 16 vCPUs (AMD EPYC), summing to 74 s.", "r²SCAN relaxation (13 atoms, 50 k-points, spin-polarised, 5 steps): 11 s on 16 vCPUs (AMD EPYC).", "r²SCAN single point with band energies, 2 runs (26 atoms, 120 k-points, spin-polarised): 46 s (bands at 97 k-points) and 50 s (bands at 135 k-points) on 16 vCPUs (AMD EPYC).", "Together these used 52 vCPU-minutes."]}}